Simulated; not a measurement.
{"formula": "Pu(NO2)3", "space_group": "R3m", "property": "magnetic ground state among collinear orders", "method": {"name": "r²SCAN+U (U = 1 eV on Pu)", "program": "dft", "known_error": "Our tests don't give its error for the magnetic order of a compound of Np or Pu, and it can choose the wrong order, or give one to a crystal that really has none."}, "notes": ["The moments are spins alone, and a site's is that within a sphere whose radius is about 0.4 of its atom's shortest bond.", "The values with spin–orbit coupling rest on a further run, with no atom moved and the spins started along c. All the others leave it out. A small change in an actinide's spin doesn't show that the coupling matters little.", "The moments on plutonium are the spins alone, without the orbital moment, which opposes the spin and is usually as large or larger. The real moments on plutonium, and their order, may be quite different, or they may vanish. With five 5f electrons plutonium's real moment is about 1 μB at most, and with six it is zero, so a larger spin here doesn't mean a larger real moment.", "With spin–orbit coupling a gap in r²SCAN+U is usually too narrow, so it needn't be nearer the real one than the gap without."], "caution": "Some of these results are doubtful; see the notes after them.", "values": {"magnetic_order": "antiferromagnetic", "kind_of_order_is_decided_in_this_method": true, "net_moment_μB_per_formula_unit": 0.0, "site_moments_μB": {"Pu": [4.52, -4.52]}, "with_spin_orbit": {"sizes_of_spin_moments_μB": {"Pu": 4.35}}, "without_it_on_the_same_k_points": {"sizes_of_spin_moments_μB": {"Pu": 4.52}}, "list_of_orders": [{"order": "the ground state's order (spins opposed in none of the Pu–Pu pairs at 4.20 Å and 2/3 at 6.05 Å)", "energy_meV_per_magnetic_atom": -1.4}, {"order": "parallel spins", "energy_meV_per_magnetic_atom": 0}, {"order": "spins opposed in all of the Pu–Pu pairs at 4.20 Å and 1/3 at 6.05 Å", "energy_meV_per_magnetic_atom": 0.2}, {"order": "spins opposed in all of the Pu–Pu pairs at 4.20 Å and all at 6.05 Å", "energy_meV_per_magnetic_atom": 0.3}]}, "structure": {"cell": {"a": 10.197, "c": 4.202}, "sites": [["Pu", "3a", 0, 0, 0], ["N", "9b", 0.155, 0.845, 0.445], ["O", "9b", 0.0842, 0.9158, 0.4957], ["O", "9b", 0.1932, 0.8068, 0.6938]], "relaxed_in": "r²SCAN+U (U = 1 eV on Pu)", "starting_structure": "a calculated one from the Open Quantum Materials Database"}, "ground_state": {"method": "r²SCAN+U", "program": "dft", "energy_above_hull_meV_per_atom": 227}, "notes_on_the_results": {"notes": ["By their coarse meshes of k-points, the list's energies can be several meV off.", "Spins are parallel out to 4.20 Å, and opposed in 2/3 of the Pu–Pu pairs at 6.05 Å and in 2/3 at 6.52 Å. The spins form alternating (110) layers, 5.1 Å apart.", "This is the lowest state found from six collinear starts. The list's distances and energies, per Pu, are from rougher runs with fewer k-points, on the structure relaxed from parallel spins. With the full k-points, and relaxed only where that promised a gain, this state lies 1.1 meV per Pu below parallel spins. Relaxing this order promised next to no gain, so its structure is the one to which the parallel start relaxed.", "An order of the f orbitals shifts atoms by up to 0.07 Å, which is averaged out in the structure that is given. Before that averaging, Pu has 9 O at 2.46 to 2.61 Å.", "The electrons with a U may settle in several states, and this is the lowest that a search found in this cell. The orbitals with a U have less symmetry than the starting structure, and the atoms were free to follow. A run that starts from free atoms' orbitals, with high parallel spins, ends instead in a metal. That lies 39 meV per atom above the lowest state that a search of the orbitals finds, with both on a starting guess that a learned potential had relaxed and DFT hadn't."]}}